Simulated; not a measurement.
{"formula": "V3Ir4Al8", "space_group": "Pm-3m", "property": "optical response and colour of a metal", "method": {"name": "r²SCAN", "program": "dft", "known_error": "In our tests on 21 metals, its reflectance near 633 nm missed the measured one by 4 percentage points in the median, but by 19 to 28 in copper, TiN and AuAl₂, and in an earlier test by 38 in VN."}, "notes": ["The spectrum is that of independent particles, without local fields or spin–orbit coupling. The free electrons' damping isn't calculated, but taken as 0.1 eV. The transitions between bands are smeared by 0.1 eV, and their lifetimes, which would smooth peaks and dips, are left out.", "A reflectance is a flat surface's at normal incidence, and the colour is that of its mirror reflection in daylight. They and ε are means over polarisations. The film is free-standing and has that mean ε, and the sunlight is AM1.5G. The sphere is far smaller than the wavelength, and a value for a range is a mean over photon energy.", "These are the figures of the magnetic order that is given, and can change much with that order. The plasma energy and colour can be far off if the moments are false.", "The lowest plasmon is taken as the first energy at which ε₁ rises through zero with an ε₂ under 2, or under 5 if that zero is sharp. The strongest peak of energy loss can lie far higher. Over 8 eV ε₁ often grazes zero, so the plasmon can be many eV wide, and another zero could have counted. Its energy hasn't been tested against measurement.", "The remaining notes are on the crystal's structure and ground state.", "r²SCAN can give a metal moments that are too large, or that the real one lacks, and can choose the wrong order."], "values": {"unscreened_plasma_energy_of_free_electrons_eV": 3.91, "lowest_plasmon_eV": 20.48, "interband_onset_eV": null, "reflectance_percent": {"450 nm": 42, "550 nm": 42, "633 nm": 48, "650 nm": 49}, "permittivity_at_633_nm": {"ε1": -1.3, "ε2": 12}, "interband_ε2": {"0.5 eV": 66, "0.75 eV": 26, "1 eV": 19, "1.25 eV": 24, "1.5 eV": 22, "2 eV": 12, "3 eV": 9.4, "5 eV": 7.8}, "plasmonic_quality_−ε1/ε2_at_633_nm": 0.1, "colour_CIELAB": {"L*": 71, "a*": 6, "b*": 1, "C*": 6}, "sunlight_absorbed_by_an_opaque_piece_percent": 46, "daylight_through_a_10_nm_film_percent": 38, "absorption_of_a_small_sphere_in_water_um2_per_um3": {"400 to 700 nm": 21, "700 to 1350 nm": 6.8}, "mean_interband_ε2_from_800_to_2500_nm": 27}, "structure": {"cell": {"a": 6.012}, "sites": [["V", "3c", 0, 0.5, 0.5], ["Ir", "1b", 0.5, 0.5, 0.5], ["Ir", "3d", 0.5, 0, 0], ["Al", "8g", 0.243, 0.243, 0.243]], "relaxed_in": "r²SCAN", "starting_structure": "a guess, made by putting other elements into another crystal's structure, and relaxing or resizing it with learned potentials"}, "ground_state": {"method": "r²SCAN", "program": "dft", "energy_above_hull_meV_per_atom": 0, "magnetic_order": "ferromagnetic"}, "notes_on_the_results": {"notes": ["The mean ε₁ first rises through zero at 1.12 eV, but with an ε₂ of 21 that is too damped to count as a plasmon. The lowest zero that is sharp, or has little loss, is the plasmon at 20.48 eV.", "Up to 8 eV, the mean ε₂ of the transitions between bands has local peaks of 25 at 1.3 eV and 9.3 at 6.4 eV. It is already over 1 at 0.3 eV, the lowest energy that is looked at, so no onset is given. A clear window, in which it stays under 1 just above the plasmon, is looked for only where the plasmon lies under 5 eV.", "The absorption of a small sphere of it in water has no strong, clear peak between 0.5 and 5 eV, but rises to 43 μm² per μm³ by 5 eV. The sphere's plasmon needs ε₁ near −3.5 and a small ε₂."]}, "run_times": {"this_property": ["r²SCAN single point with independent-particle optics (15 atoms, 432 k-points, 173 bands, k·p interpolation between the k-points, spin-polarised): 2.4 min on 4 vCPUs (AMD EPYC)."]}}